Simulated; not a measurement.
{"formula": "TiNb3O6", "space_group": "R-3", "property": "point defect", "of": {"defect": "Ti vacancy"}, "method": {"name": "r²SCAN supercell at one k-point, searched from several starting structures in PBEsol, corrected for its size, and set against HSE06's band edges", "program": "VASP 6.6.1, with our DFT code for the band edges and the permittivity, and pydefect 0.10.1 for the correction", "known_error": "This sort of defect wasn't checked systematically, but donors' levels deeper than 0.1 eV were 0.4 eV from measured ones on average, and anion vacancies' 0.6 eV; formation energies were 0.5 eV off for Schottky and Frenkel pairs, nearly all in halides, and a like calculation of neutral oxygen vacancies was 0.8 eV off."}, "notes": ["Charges from +2 to −4 were calculated, in a supercell of 80 atoms whose images lie 10.3 Å apart. There, at one mean-value k-point, away from Γ, VASP relaxed 18 defect structures with PBEsol, and then, with r²SCAN, the best at each charge that the defect held. A relaxation stops, often at its first step in the second functional, once it is predicted to gain under 4 meV more in the first or 8 meV in the second, and that gain is counted. One that runs out of steps may have up to 50 meV left. The size correction (after Kumagai and Oba) uses a static permittivity of 17 to 25 by axis.", "O₂ is taken as no richer than at 1000 K and 1 bar, and all else is at 0 K."], "caution": "Some of these results are doubtful; see the notes after them.", "structure": {"cell": {"a": 7.924, "c": 14.418}, "sites": [["Ti", "6c", 0, 0, 0.2264], ["Nb", "18f", 0.0215, 0.2172, 0.4222], ["O", "18f", 0.0273, 0.2068, 0.6731], ["O", "18f", 0.0759, 0.237, 0.1664]], "relaxed_in": "r²SCAN", "starting_structure": "a calculated one from the Materials Project"}, "values": {"host_band_gap_eV": 1.36, "stable_charges": null, "transition_levels": [{"charges": "-2/-4", "above_valence_band_eV": null, "below_conduction_band_eV": null}], "formation_energy_with_fermi_level_at_valence_band_top_eV": {"-2": null, "-4": 6.78}, "formation_energy_with_fermi_level_in_mid_gap_eV": 4.05, "growth_for_these_energies": {"favours_the_defect": "most", "chemical_potentials_from_elements_at_0_K_eV": {"Ti": -2.76}, "in_equilibrium_with": ["solid NbO₂ from the Materials Project"]}, "opposite_growth": {"chemical_potentials_from_elements_at_0_K_eV": {"Ti": -1.25}, "in_equilibrium_with": ["elemental Nb", "solid Ti₂O₃ from the Materials Project"], "adds_to_formation_energy_eV": 1.5}}, "ground_state": {"method": "r²SCAN", "program": "our DFT code", "energy_above_hull_meV_per_atom": 0, "magnetic_order": "none"}, "notes_on_the_results": {"notes": ["Aligned by the mean electrostatic potential, HSE06's valence-band top lies 0.27 eV below r²SCAN's, and its conduction-band bottom 0.38 eV above r²SCAN's, whose gap is 0.71 eV with the supercell's settings. Unless it is said below, a deep level stays put while those edges move, so its depth changes by that edge's shift.", "At a charge of 0, its 6 nearest O (at first 1.87 to 2.12 Å away) move by 0.1 to 0.3 Å outwards. At a charge of +2, its 6 nearest O (at first 1.87 to 2.12 Å away) move by up to 0.4 Å outwards. At a charge of −4, its 6 nearest O (at first 1.87 to 2.12 Å away) move about 0.2 Å outwards.", "These further numbers aren't settled. By r²SCAN's own states, at +2, 0 and −4, (0/−4) lies 0.58 eV above the valence-band top. With a calculated band mass of 1.8 free-electron masses, a hydrogen-like model would bind the electron at a charge of +1 by roughly 0.21 eV. With a calculated band mass of 4.5 free-electron masses, a hydrogen-like model would bind the hole at a charge of −3 by roughly 2 eV, though it doesn't hold for so tight an orbit.", "Two or more of the vacancy's holes can bond the anions around it in many ways, and the search began from few of those. In our tests on cations' vacancies a wider one lowered some states by over 1 eV, and changed the stable charges of 25 of 38, mostly by adding a positive one low in the gap. So at the charges that hold that many holes the energy may be too high, and a stable charge or a level may be missing or wrong. A charge of −3 may be stable too, since there is only a bound on its energy. Whether a charge more positive than −2 is stable isn't known, since that turns on an energy that this method can't give.", "These numbers aren't settled, and are only for information. The charges that came out stable are +2, 0 and −4. With the Fermi level at the valence-band top, the formation energy came out at 3.73 eV at a charge of +2, 4.47 eV at 0 and 6.28 eV or less at −2. A bound isn't a run's energy, but that of the next charge with a weakly bound carrier added. Counted from the valence-band top, the runs put the level (+2/0) at 0.37 eV and the level (0/−4) at 0.58 eV.", "The size correction reaches 1.8 eV, so the energy at a charge of −4 is less sure.", "The remaining notes are on the crystal's structure and ground state.", "At its size, the gap in r²SCAN is typically 20 to 40% too narrow, by our tests, and can be under half the real one."]}, "run_times": {"this_property": ["Our DFT code, r²SCAN single point (20 atoms, 50 k-points): 8 s on 4 vCPUs (AMD EPYC).", "Our DFT code, HSE06 single point (20 atoms, 4×4×4 k-mesh): 51 s on 16 vCPUs (AMD EPYC).", "Our DFT code, r²SCAN single point with band energies (20 atoms, 80 k-points, bands at 4 k-points): 9 s on 4 vCPUs (AMD EPYC).", "Our DFT code, r²SCAN DFPT Γ-point phonons, permittivity and Born charges with their ground state (20 atoms, 80 k-points, 80-point k-mesh for the density and further k-points of its own for the field's response): 44 s on 16 vCPUs (AMD EPYC).", "pydefect, finite-size charge corrections, 17 runs: 2 to 3 s each on 4 vCPUs, summing to 40 s.", "Its runs, timed or not, include those on the perfect crystal, and any on an element, but not those behind its hull of competing phases."]}}